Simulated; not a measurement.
{"formula": "C14H12ClNO3S", "space_group": "P-1", "property": "relaxed structure and formation energy", "method": {"name": "r²SCAN+rVV10", "program": "dft", "known_error": "On molecular and organic crystals with hydrogen in our tests, none with a Hubbard U, it put 14 formation energies 0.1 eV per atom below their measured enthalpies, and made volumes 5% too small, on average. Its competing phases and elements may have used any of our builds. Put on one zero, their energies agreed within 0.13 meV per atom in nine of ten, but about one magnetic run in fifty ended in another state."}, "notes": ["The hull is built from a list of measured and predicted phases of these elements, in the same method. Most of those were relaxed by a learned potential and then loosely by DFT, which in a few left the potential's cell as it was.", "The formation energy leaves out zero-point energy, which matters with so much hydrogen, and in our tests those of compounds rich in N–H bonds lay 0.06 to 0.19 eV per atom below their measured enthalpies.", "The cohesive energy is relative to free atoms, and not to free molecules.", "An organic compound can lie far above the hull and still keep, since its bonds change only over high barriers.", "The groups are judged by their atoms' distances, and leave out bonds to metals.", "A label such as C1 counts that element's sites, in the structure's order.", "The formation energy is relative to graphite, H₂ molecules, O₂ molecules, N₂ molecules, orthorhombic S₈ and Cl₂ molecules.", "Our list of phases has no other structure of this formula, so none was compared.", "In a crystal of molecules, the gap in r²SCAN+rVV10 was typically 35 to 45% narrower than by G₀W₀ in our tests."], "values": {"formation_energy_eV_per_atom": -0.195, "energy_above_hull_meV_per_atom": 258, "cohesive_energy_eV_per_atom": 5.0, "band_gap_eV": 3.73, "gap_is_direct": false, "least_direct_gap_eV": 3.76, "density_g_per_cm3": 1.58, "volume_Å3_per_atom": 10.2, "magnetic_order": "none", "covalent_groups_of_non_metals_per_formula_unit": {"C14H12ClNO3S": 1}, "dimensions_of_bonding": 0, "is_polar": false, "nearest_neighbours_Å": {"H–N": 1.02, "C–H": 1.08, "C–O": 1.22, "C–C": 1.38, "O–S": 1.43, "C–Cl": 1.73}, "neighbours": {"C1, C4, C5, C6, C8, C9, C13 and C14": "1 H at 1.08 to 1.09 Å and 2 C at 1.38 to 1.40 Å (C–C–C 118 to 121°)", "C2": "1 O at 1.22 Å, 1 N at 1.39 Å and 1 C at 1.49 Å", "C3 and C7": "3 C at 1.40 to 1.50 Å", "C10": "2 C at 1.39 Å (122° apart) and 1 S at 1.76 Å", "C11": "3 H at 1.09 Å and 1 C at 1.50 Å", "C12": "2 C at 1.39 Å (122° apart) and 1 Cl at 1.73 Å", "H1, H2, H3, H4, H5, H6, H7, H9, H10, H11 and H12": "1 C at 1.08 to 1.09 Å", "H8": "1 N at 1.02 Å, facing 1 O at 1.91 Å (N–H···O 160°)", "O1 and O3": "1 S at 1.43 to 1.44 Å", "O2": "1 C at 1.22 Å", "N": "1 H at 1.02 Å, 1 C at 1.39 Å and 1 S at 1.66 Å (C–N–S 126°)", "S": "2 O at 1.43 and 1.44 Å (120° apart), 1 N at 1.66 Å and 1 C at 1.76 Å", "Cl": "1 C at 1.73 Å"}, "lowest_mixture_of_other_formulas": [{"formula": "C", "share_of_atoms": 0.422}, {"formula": "H2O", "space_group": "R-3", "share_of_atoms": 0.281, "formation_energy_eV_per_atom": -1.067, "structure_is_from": "the Materials Project"}, {"formula": "NH4Cl", "space_group": "P-43m", "share_of_atoms": 0.188, "formation_energy_eV_per_atom": -0.706, "structure_is_from": "the Materials Project"}, {"formula": "CH4", "space_group": "I-43m", "share_of_atoms": 0.078, "formation_energy_eV_per_atom": -0.258, "structure_is_from": "the Materials Project"}, {"formula": "S", "share_of_atoms": 0.031}], "energy_above_that_mixture_meV_per_atom": 258}, "structure": {"cell": {"a": 6.366, "b": 10.245, "c": 10.66, "alpha": 80.34, "beta": 72.52, "gamma": 83.87}, "sites": [["C", "2i", 0.0075, 0.1699, 0.0239], ["C", "2i", -0.0167, 0.5103, 0.7368], ["C", "2i", 0, 0.3898, 0.8344], ["C", "2i", 0.1548, 0.7054, 0.1389], ["C", "2i", 0.1508, 0.8159, 0.0443], ["C", "2i", 0.1579, 0.2664, 0.9989], ["C", "2i", 0.1575, 0.3783, 0.9041], ["C", "2i", 0.1724, 0.8963, 0.599], ["C", "2i", 0.2432, 0.9916, 0.6532], ["C", "2i", 0.2954, 0.7764, 0.5836], ["C", "2i", 0.3142, 0.4842, 0.8847], ["C", "2i", 0.4333, 0.9621, 0.6937], ["C", "2i", 0.4454, 0.1585, 0.3198], ["C", "2i", 0.4867, 0.7482, 0.6231], ["H", "2i", -0.0122, 0.9163, 0.9024], ["H", "2i", 0.0232, 0.9143, 0.5685], ["H", "2i", 0.1518, 0.0866, 0.6645], ["H", "2i", 0.2767, 0.6919, 0.1931], ["H", "2i", 0.2706, 0.8902, 0.0232], ["H", "2i", 0.2766, 0.2572, 0.0551], ["H", "2i", 0.2356, 0.5836, 0.8715], ["H", "2i", 0.2982, 0.4578, 0.6191], ["H", "2i", 0.2993, 0.1808, 0.2865], ["H", "2i", 0.3732, 0.4751, 0.9718], ["H", "2i", 0.4167, 0.3449, 0.3889], ["H", "2i", 0.458, 0.4767, 0.7987], ["O", "2i", 0.0167, 0.7056, 0.4752], ["O", "2i", 0.1765, 0.4112, 0.2483], ["O", "2i", 0.4036, 0.6117, 0.4097], ["N", "2i", 0.1664, 0.5252, 0.6263], ["S", "2i", 0.214, 0.6571, 0.5098], ["Cl", "2i", 0.523, 0.0777, 0.7643]], "relaxed_in": "r²SCAN+rVV10", "before_relaxation": {"source": "a measured one from the Crystallography Open Database", "space_group": "P-1", "cell": {"a": 6.433, "b": 10.343, "c": 11.207, "alpha": 78.78, "beta": 73.84, "gamma": 84.62}, "sites": [["C", "2i", 0.0013, 0.1776, 0.013], ["C", "2i", 0.004, 0.5159, 0.7304], ["C", "2i", 0.0151, 0.3951, 0.8263], ["C", "2i", 0.1361, 0.7005, 0.1529], ["C", "2i", 0.1422, 0.809, 0.0598], ["C", "2i", 0.1507, 0.2717, 0.9933], ["C", "2i", 0.1609, 0.3837, 0.8993], ["C", "2i", 0.1698, 0.8893, 0.5969], ["C", "2i", 0.2313, 0.982, 0.6522], ["C", "2i", 0.2986, 0.7765, 0.5795], ["C", "2i", 0.3165, 0.4882, 0.8835], ["C", "2i", 0.4184, 0.9575, 0.6917], ["C", "2i", 0.4535, 0.1555, 0.3239], ["C", "2i", 0.4876, 0.7537, 0.6179], ["H", "2i", 0.0026, 0.8959, 0.9237], ["H", "2i", 0.0424, 0.9027, 0.5715], ["H", "2i", 0.1482, 0.0596, 0.6627], ["H", "2i", 0.2331, 0.6907, 0.2023], ["H", "2i", 0.2427, 0.873, 0.046], ["H", "2i", 0.2466, 0.2606, 0.0435], ["H", "2i", 0.2472, 0.5735, 0.8664], ["H", "2i", 0.271, 0.468, 0.617], ["H", "2i", 0.3291, 0.1703, 0.2955], ["H", "2i", 0.3615, 0.4803, 0.9595], ["H", "2i", 0.4261, 0.3222, 0.3955], ["H", "2i", 0.4407, 0.4778, 0.8143], ["O", "2i", 0.027, 0.7036, 0.4742], ["O", "2i", 0.1391, 0.4, 0.2559], ["O", "2i", 0.4041, 0.6166, 0.4169], ["N", "2i", 0.1747, 0.5262, 0.6222], ["S", "2i", 0.2207, 0.6572, 0.5095], ["Cl", "2i", 0.4946, 0.0713, 0.7646]]}}, "measured": ["Measured at 299 K: a = 6.433 Å, b = 10.343 Å, c = 11.207 Å, α = 78.78°, β = 73.84° and γ = 84.62° (Suchetan et al., Acta Crystallographica E, 2011; COD 2228666). The relaxed volume is 7.0% smaller. In the measured cell, the relaxed fractional coordinates put every atom but H within 0.27 Å of its measured place, and every H within 0.32 Å. A measured place of H is often rough, above all where it was found with X-rays, which hardly see H and put it too near the atom that it is bonded to."], "notes_on_the_results": {"notes": ["DFT reaches this structure both by itself and after a learned potential has taken the relaxation's first steps. No distortion of lower symmetry was looked for, except any that an order of spins or orbitals brings, so the crystal may be unstable against one.", "Its volume ends 7% smaller than in the measured structure from which it began. The calculation leaves out thermal and zero-point expansion.", "The strongest bonds, judged by their lengths, form separate C₁₄H₁₂O₃NSCl groups, and the shortest contact between those is H–O at 1.91 Å. Between atoms other than H it is O–N at 2.89 Å.", "No moments survive from a start with parallel spins.", "The band gap is indirect, from Γ to the zone-boundary point k = (0.5, 0, 0). The least direct gap lies at the zone-boundary point k = (0.5, 0, 0). Here k is in the reciprocal axes of the conventional cell."]}, "run_times": {"relaxation_and_ground_state": ["The learned potential PET-MAD, first guess at the structure, which DFT may not use (64 atoms): 30 s on 4 vCPUs (Intel Xeon).", "r²SCAN+rVV10 single point, 2 runs (64 atoms, 16 k-points, spin-polarised): 17 s each on 16 vCPUs (Intel Xeon).", "r²SCAN+rVV10 relaxation, 5 runs (64 atoms): from 12 s (16 k-points, 2 steps) to 38 s (16 k-points, 16 steps) on 16 vCPUs (AMD EPYC), summing to 2.1 min.", "r²SCAN+rVV10 single point with band energies, 2 runs (64 atoms, 16 k-points): 20 s (bands at 39 k-points) and 29 s (bands at 79 k-points) on 16 vCPUs (AMD EPYC).", "Together these used 58 vCPU-minutes."]}}